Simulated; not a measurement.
{"formula": "Ge2TeSe", "space_group": "R3m", "property": "point defect", "of": {"defect": "N on Se's site"}, "method": {"name": "HSE06 supercell at one k-point, with the atoms held where r²SCAN+rVV10 left them after a search in PBEsol, and corrected for its size", "program": "VASP 6.6.1, with our DFT code for the band gap and the permittivities, and pydefect 0.10.1 for the correction", "known_error": "Only two deep acceptors' levels were checked, which were 0.06 and 0.13 eV deeper than measured."}, "notes": ["Charges from +1 to −1 were calculated, in a supercell of 48 atoms whose images lie 11.4 Å apart. There, at one mean-value k-point, away from Γ, VASP relaxed ten defect structures with PBEsol, and then, with r²SCAN+rVV10, the best at each charge that the defect held. A relaxation stops, often at its first step in the second functional, once it is predicted to gain under 4 meV more in the first or 8 meV in the second, and that gain is counted. One that runs out of steps may have up to 50 meV left. The size correction (after Kumagai and Oba) uses a static permittivity of 16 to 26 by axis.", "Only the nearest neighbours are listed, so longer bonds may be left out.", "A shallow level's depth isn't the hybrid's own, since the model takes its mass and permittivity from the study in r²SCAN.", "The remaining notes are on the crystal's structure and ground state.", "With spin–orbit coupling a gap in r²SCAN+rVV10 is usually too narrow, so it needn't be nearer the real one than the gap without."], "caution": "Some of these results are doubtful; see the notes after them.", "structure": {"cell": {"a": 3.941, "c": 23.933}, "sites": [["Ge", "3a", 0, 0, 0], ["Ge", "3a", 0, 0, 0.17], ["Te", "3a", 0, 0, 0.5681], ["Se", "3a", 0, 0, 0.3864]], "relaxed_in": "r²SCAN+rVV10", "starting_structure": "a calculated one from the Alexandria database"}, "values": {"host_band_gap_eV": 0.45, "stable_charges": [0, -1], "transition_levels": [{"charges": "0/-1", "above_valence_band_eV": 0.01, "below_conduction_band_eV": 0.44, "kind": "shallow acceptor"}]}, "ground_state": {"method": "r²SCAN+rVV10", "program": "our DFT code", "energy_above_hull_meV_per_atom": 85, "magnetic_order": "none"}, "notes_on_the_results": {"notes": ["VASP then ran HSE06 on two of the defect's structures and on the perfect cell, with the atoms held. Those are the states that were stable in r²SCAN or might become so, and the hybrid hasn't tested any other charge. The valence-band top is the perfect cell's highest level, moved by r²SCAN's step from its k-point to the true top, and the gap of 0.5 eV is HSE06's by our DFT code. These values leave out spin–orbit coupling, which narrows the ground state's gap by 0.14 eV.", "As the Fermi level rises through the gap, the defect's charge goes from 0 to −1. (0/−1) is shallow: no deeper state of its hole was found, and a hydrogen-like model with a calculated band mass of 0.4 free-electron masses binds it by roughly 0.011 eV. No positive state was found to be stable in the gap.", "Counting from the valence-band top, the study from r²SCAN+rVV10's energies, in the same gap, has (0/−1) shallow, about 0.011 eV from the valence-band top by a hydrogen-like model.", "At a charge of −1, it has 3 Ge at 1.95 Å, where Se had 3 Ge at 2.61 Å, and lies 0.7 Å off the site.", "In HSE06 some of the charge is in a band at a charge of 0, so that state is left out.", "These further numbers aren't settled. A state at a charge of 0 isn't counted, since some of the charge is in a band. If it is counted, then by HSE06's own states, at 0 and −1, (0/−1) lies 0.20 eV inside the valence band. The energy of so spread a hole depends on the cell. At its one k-point, the perfect crystal's highest filled level lies 0.42 eV below the valence-band top, and the hole gains up to 0.10 eV by exchange with itself.", "The remaining notes are on the crystal's structure and ground state.", "Another structure of this formula, one from the Materials Project in space group R-3m, whose strongest bonds, judged by their lengths, form a three-dimensional network, lies 11 meV per atom below the crystal.", "In r²SCAN+rVV10, a gap as narrow as this crystal's is often half the real one, or less."]}, "run_times": {"this_property": ["Our DFT code, r²SCAN single point, 2 runs (4 atoms): 5 s (100 k-points) and 7 s (432 k-points) on 4 vCPUs (AMD EPYC).", "Our DFT code, r²SCAN single point with band energies, 6 runs (4 atoms, 256 k-points): from 6 s (bands at 23 k-points) to 10 s (bands at 152 k-points) on 4 vCPUs (AMD EPYC), summing to 45 s.", "Our DFT code, HSE06 single point with band energies (4 atoms, 196 k-points, bands at 6 k-points): 80 s on 16 vCPUs (AMD EPYC).", "Our DFT code, r²SCAN DFPT Γ-point phonons, permittivity and Born charges with their ground state (4 atoms, 256 k-points, 864-point k-mesh for the density and further k-points of its own for the field's response): 37 s on 16 vCPUs (AMD EPYC).", "pydefect, finite-size charge corrections, 10 runs: 2 to 3 s each on 4 vCPUs (AMD EPYC), summing to 26 s.", "Its runs, timed or not, include those on the perfect crystal, and the semilocal search for the defect's structures."]}}